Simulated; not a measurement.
{"formula": "Y3AgSiS7", "space_group": "P6_3", "property": "band gap under pressure", "method": {"name": "r²SCAN, from cells of slightly less and more volume with the shape and atoms relaxed, at 0 K", "program": "dft", "known_error": "In our tests of r²SCAN on nine mostly stiff crystals without moments, the gap's dE/d ln V was on average 1.0 eV from the measured one and its dE/dP 7 meV per GPa, though a soft crystal's error per GPa can be many times that."}, "notes": ["The remaining notes are on the crystal's structure and ground state.", "r²SCAN puts Cu's and Ag's filled d levels too high, so such a compound's gap is typically 0.6 to 1.1 eV too narrow, and can close."], "values": {"gap_slope_with_pressure_meV_per_GPa": -29.3, "gap_slope_with_log_volume_eV": 2.13, "least_direct_gap_slope_with_log_volume_eV": 1.46, "hydrostatic_bulk_modulus_GPa": 72.5}, "structure": {"cell": {"a": 10.05, "c": 5.665}, "sites": [["Ag", "2a", 0, 0, 0], ["Y", "6c", 0.1284, 0.361, 0.431], ["Si", "2b", "1/3", "2/3", 0.8389], ["S", "2b", "1/3", "2/3", 0.2097], ["S", "6c", 0.0994, 0.2731, 0.9568], ["S", "6c", 0.1106, 0.5865, 0.689]], "relaxed_in": "r²SCAN", "starting_structure": "a guess, made by putting other elements into another crystal's structure, and relaxing or resizing it with learned potentials"}, "ground_state": {"method": "r²SCAN", "program": "dft", "energy_above_hull_meV_per_atom": 11, "band_gap_eV": 2.2, "magnetic_order": "none"}, "notes_on_the_results": {"notes": ["With 2% less and more volume (steps of 0.02 in ln V), and the shape and atoms relaxed, the pressure changes by +1.52 and −1.38 GPa, which is a bulk modulus of 72.5 GPa. Each 1% of volume changes a by 0.34% and c by 0.32%.", "The r²SCAN gap changes by −41 meV when squeezed and by +44 meV when stretched, so dE/d ln V is 2.13 eV and dE/dP is −29.3 meV per GPa.", "The least direct gap changes by −28 meV when squeezed and by +30 meV when stretched, so its dE/d ln V is 1.46 eV and its dE/dP is −20.2 meV per GPa."]}, "run_times": {"this_property": ["r²SCAN relaxation in a fixed cell, 7 runs (24 atoms, 112 k-points): from 21 s (4 steps) to 40 s (5 steps) on 16 vCPUs (AMD EPYC), summing to 3.6 min.", "r²SCAN single point with band energies, 3 runs (24 atoms, 36 k-points, bands at 36 k-points): 18 to 20 s each on 16 vCPUs (AMD EPYC), summing to 56 s.", "Together these used 72 vCPU-minutes."]}}